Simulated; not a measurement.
{"formula": "Ba3ZnRu2O9", "space_group": "P-3m1", "property": "magnetic ground state among collinear orders", "method": {"name": "r²SCAN", "program": "dft", "known_error": "On insulators without a U in our tests, it told rightly whether a magnet has a net moment or is an antiferromagnet in 124 of 135, missed measured ordered moments by 0.4 μB on average, and gave an order to 9 of 22 that really have none. Its competing phases and elements may have used any of our builds. Put on one zero, their energies agreed within 0.13 meV per atom in nine of ten, but about one magnetic run in fifty ended in another state."}, "notes": ["The moments are spins alone, and a site's is that within a sphere whose radius is about 0.4 of its atom's shortest bond. That holds only a third to three quarters of a 4d or 5d ion's spin.", "A label such as O2 counts that element's sites, in the structure's order."], "caution": "Some of these results are doubtful; see the notes after them.", "structure": {"cell": {"a": 5.697, "c": 6.983}, "sites": [["Ba", "1a", 0, 0, 0], ["Ba", "2d", "1/3", "2/3", 0.3358], ["Zn", "1b", 0, 0, 0.5], ["Ru", "2d", "1/3", "2/3", 0.8307], ["O", "3e", 0.5, 0, 0], ["O", "6i", 0.1733, 0.8267, 0.6762]], "relaxed_in": "r²SCAN", "starting_structure": "a calculated one from the Alexandria database"}, "values": {"magnetic_order": "antiferromagnetic", "kind_of_order_is_decided_in_this_method": true, "net_moment_μB_per_formula_unit": 0.0, "site_moments_μB": {"Ru": [1.4, -1.4], "O2": [0.17, -0.17]}, "list_of_orders": [{"order": "the ground state's order (spins opposed in all of the Ru–Ru pairs at 4.09 Å and all at 5.65 Å)", "energy_meV_per_magnetic_atom": -124}, {"order": "spins opposed in all of the Ru–Ru pairs at 4.09 Å and none at 5.65 Å", "energy_meV_per_magnetic_atom": -107}, {"order": "spins opposed in 2/3 of the Ru–Ru pairs at 4.09 Å and 2/3 at 5.65 Å", "energy_meV_per_magnetic_atom": -98}, {"order": "spins opposed in 2/3 of the Ru–Ru pairs at 4.09 Å and 1/3 at 5.65 Å", "energy_meV_per_magnetic_atom": -93}, {"order": "parallel spins", "energy_meV_per_magnetic_atom": 0}]}, "ground_state": {"method": "r²SCAN", "program": "dft", "energy_above_hull_meV_per_atom": 10}, "notes_on_the_results": {"notes": ["By their coarse meshes of k-points, the list's energies can be several meV off.", "The crystal lies 10 meV per atom above another structure of this formula, one from the Materials Project in space group P6_3/mmc.", "Spins are opposed in all of the Ru–Ru pairs at 4.05 Å and in all at 5.67 Å. The spins form alternating (001) layers, 2.4 to 4.6 Å apart. The pairs that O bridges at over 140° are Ru–O–Ru at 4.05 Å (180°), all opposed.", "This is the lowest state found from nine collinear starts. The list's distances and energies, per Ru, are from rougher runs with fewer k-points, on the structure relaxed from parallel spins. With the two compared states relaxed and with the full k-points, this state lies 132 meV per Ru below parallel spins. The list leaves out further states, from −63 up.", "Without a U, the gap in r²SCAN of a compound with moments on an open d shell can be several times too narrow.", "The ground state leaves out spin–orbit coupling, which is strong on Ru, and can change or remove the moments, and with them the order and any gap."]}}